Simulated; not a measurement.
{"property": "adsorption energy", "adsorbate": "Mo(NtBu)2(NMe2)2", "adsorbate_name": "bis(tert-butylimido)bis(dimethylamido)molybdenum", "adsorbate_formula": "C12H30MoN4", "surface": "TiN(111), with a full layer of NH in the places of the next N", "series": ["Adsorption of compounds of Mo on TiN(111), with a full layer of NH in the places of the next N, changing the ligands", "Adsorption of Mo(NtBu)2(NMe2)2 on TiN(111), changing how the surface is ended"], "definition": "The energy of the slab with one adsorbate, less those of the relaxed clean slab and the free adsorbate, so that a negative one means binding. It has no zero-point, thermal or spin–orbit term.", "method": "Plane-wave PAW DFT, with a dipole correction and Gaussian smearing of 0.2 eV, extrapolated to none. r²SCAN+rVV10 relaxed the slabs at a cutoff of 570 eV with a shifted 2×2 mesh, and their energies are single points with a shifted 3×3 mesh. rev-vdW-DF2 and vdW-DF2 each relaxed the lowest structure and its references again, with no search of its own (so a looser form may be lower in it) and with the slab scaled to its own lattice, at 510 eV (570 for vdW-DF2). The free adsorbate is in a box, at Γ with 0.01 eV of smearing, relaxed from a conformer that the learned potential OrbMol chose. The DFT code's cutoffs are the middle of a smooth edge, and its single points have its search for lower electronic states. The slab's runs have no spin, and that with the adsorbate was tested for a magnetic state.", "slab": "The slab was cut from the bulk crystal, with 7 atomic layers, of which 4 are Ti. The lowest 3 are held at the bulk's places. A held layer of O covers its back. Its pattern was then repeated in a wider cell. Its cell has 76 Ti, 76 N, 19 H and 19 O, and one adsorbate on one side, which is 0.68 per nm².", "search": "The learned potential PET-MAD with D3 and another learned potential proposed poses from 240 starts and 48 further moves. DFT took a few steps in 10 trials, and went on to relax 4. The search was for the whole molecule, and didn't look for its reactions, whose products may lie much lower. Starts were put in contact, so a barrier may lie between the gas and a structure here.", "known_errors": "This sort of face wasn't checked against measurements. On others r²SCAN+rVV10 mostly bound small adsorbates too strongly, with mean errors of 23% for atoms, radicals and CO on bare metals, 31% for other molecules there and 41% on bare conducting compounds. Against the RPA on its own structures, on Cu, Ru, Mo and TiN, r²SCAN+rVV10 bound molecules more strongly by 0.42 eV on average (44%, in 38 cases), and atoms and radicals by 0.45 eV (12%, in 17). rev-vdW-DF2 did so by 21% and 13%. In 70 random cases, two searches that were at least as thorough as this one differed by over 0.05 eV in five (by up to 1.2 eV, or about 50%), and in a sixth only one of them found a minimum with the molecule whole. So a lower structure is missed in a few per cent or more. In 25 cases, 1.3 to 2 times the area moved the energy by 0.02 eV on average (1%), and 0.19 at most. On ten metallic faces two more held layers moved CO's and O's energies by 0.06 eV on average (2%), and by 0.13 at most.", "notes": ["The full, ordered layer is an idealised ending."], "adsorption_energy_eV": {"r²SCAN+rVV10": -0.97, "rev-vdW-DF2": -0.79, "vdW-DF2": -0.84}, "agreement": "The 3 functionals agree on the sign. They span 0.18 eV, or 19% of r²SCAN+rVV10's value.", "log10_of_the_desorption_rate_per_s": {"about": "Only an estimate, which takes the binding energy for the barrier. Its prefactor of 1e16 per second is assumed, and could be off by two or three powers of ten. Each 0.1 eV of error in the energy is about another, and r²SCAN+rVV10 mostly binds too strongly, so the true rate is probably higher, and may lie outside the range. A reaction may come first.", "150 °C": {"r²SCAN+rVV10": 4, "range_over_the_functionals": [4, 7]}, "300 °C": {"r²SCAN+rVV10": 7, "range_over_the_functionals": [7, 9]}}, "in_r²SCAN+rVV10": {"geometry": {"about": "A bond here is a distance within 0.4 Å of the sum of two covalent radii, or 0.3 Å with H.", "binding": "No atom of it is within bonding distance of the surface, and it has no ordinary hydrogen bond.", "pair_that_comes_nearest_to_a_bond_ang": {"adsorbate H to surface H": 2.04}, "height_of_its_lowest_C_over_the_outermost_N_ang": 3.2, "largest_move_in_the_slab_but_for_H_ang": {"Ti": 0.03}, "shortest_distance_to_its_periodic_images_ang": 4.49}, "parts_of_the_energy_eV": {"straining_the_slab": 0.04, "straining_the_adsorbate": 0.08, "between_its_periodic_images_without_the_slab": -0.02, "joining_the_two_in_those_shapes": -1.07}, "rVV10's_term_within_the_whole_eV": -0.82, "bader_charges_e": {"net_on_the_adsorbate's_atoms": -0.01}, "dipole_of_the_free_adsorbate_debye": 0.07, "work_function_clean_and_covered_eV": [2.49, 2.34], "other_relaxed_structures": [{"binding": "No atom of it is within bonding distance of the surface. It accepts 1 hydrogen bond.", "energy_from_the_same_zero_eV": -0.92}], "structure": {"about": "In Å, from the slab's nearest atom, with z along the outward normal.", "cell_ang": [[13.02, 0.0, 0.0], [-6.51, 11.276, 0.0], [0.0, 0.0, 34.0]], "adsorbate": ["Mo 4.16 1.16 3.59", "C 6.77 3.97 2.19", "C 6.84 2.77 3.13", "C 7.38 3.21 4.50", "C 7.77 1.70 2.54", "N 5.52 2.24 3.31", "H 6.08 4.72 2.59", "H 6.41 3.67 1.20", "H 7.76 4.43 2.07", "H 7.38 2.37 5.19", "H 8.40 3.59 4.40", "H 6.75 4.00 4.91", "H 7.33 1.27 1.64", "H 7.92 0.89 3.26", "H 8.74 2.13 2.29", "C 5.20 -2.53 4.46", "C 4.99 -1.85 3.10", "C 6.33 -1.69 2.38", "C 4.03 -2.70 2.25", "N 4.38 -0.57 3.32", "H 5.84 -1.91 5.09", "H 4.25 -2.67 4.97", "H 5.68 -3.50 4.32", "H 6.21 -1.10 1.47", "H 7.04 -1.18 3.03", "H 6.75 -2.67 2.11", "H 3.07 -2.81 2.75", "H 4.45 -3.70 2.08", "H 3.86 -2.23 1.28", "C 3.14 0.28 6.31", "N 3.71 1.34 5.50", "C 3.99 2.52 6.29", "H 2.20 0.60 6.77", "H 2.95 -0.60 5.70", "H 3.83 0.00 7.12", "H 3.07 2.91 6.75", "H 4.42 3.30 5.66", "H 4.70 2.29 7.10", "C 2.36 3.18 2.29", "N 2.64 1.77 2.49", "C 1.45 0.95 2.32", "H 3.28 3.75 2.28", "H 1.71 3.58 3.09", "H 1.84 3.33 1.33", "H 1.72 -0.11 2.33", "H 0.97 1.18 1.36", "H 0.71 1.13 3.11"], "nearest_atoms_of_the_slab": ["H 0.00 0.00 0.00", "H 7.64 2.44 -0.01", "H 5.55 -2.36 -0.01", "H 4.74 3.60 0.00", "H 2.12 4.87 -0.01", "H 2.75 -1.04 0.00", "H 2.59 1.79 -0.01", "H 7.24 5.44 0.00", "H 7.96 -0.53 0.01", "H 3.10 -4.09 0.00", "H 5.12 0.69 0.01", "H -0.33 3.04 0.01", "N 4.83 3.63 -1.01", "H 8.27 -3.49 0.00", "N 2.78 -1.11 -1.02", "N 0.03 0.06 -1.01", "N 7.58 2.45 -1.02", "N 2.09 4.83 -1.02", "N 5.52 -2.31 -1.02", "N 2.44 1.85 -1.01", "H 10.31 1.24 0.00", "N 7.23 5.42 -1.02", "H 5.87 -5.27 0.01", "H 9.97 4.23 0.01", "N 3.12 -4.08 -1.01", "N 7.92 -0.52 -1.01", "N -0.31 3.04 -1.00", "N 5.17 0.67 -1.00"]}}, "as_the_other_functionals_relaxed_it": {"rev-vdW-DF2": {"lattice_longer_by_percent": 0.1, "distance_from_its_H_to_H_ang": 2.07}, "vdW-DF2": {"lattice_longer_by_percent": 2.5, "distance_from_its_H_to_H_ang": 2.13}}, "orbital_levels_from_the_vacuum_eV": {"about": "An empty level within 1.2 eV of the vacuum is left out.", "r²SCAN+rVV10": {"free_adsorbate": {"highest_filled": -4.57}}}, "runs_below": "They are those on the slab with its adsorbate, and any that ran out of memory. The references' had like inputs, and are left out with their warnings. The first steps were stopped after six on purpose, which the DFT code can call a failure.", "run_times": ["relaxations with a learned potential, and not DFT (237 atoms): 65 s on one shared H100.", "search for poses with the learned potential PET-MAD-S 1.6.0 and D3 (237 atoms): 4,032 s on 16 vCPUs (AMD EPYC).", "run in the DFT code that needed more memory, 9 runs: 26 to 553 s each on 8 vCPUs (AMD EPYC, Intel Xeon).", "r²SCAN+rVV10 first steps from several poses in the DFT code, 3 runs (237 atoms): 772 to 5,489 s each on 16 vCPUs (AMD EPYC, Intel Xeon).", "r²SCAN+rVV10 relaxation, 4 runs (237 atoms): 295 to 1,055 s each on 16 vCPUs (AMD EPYC, Intel Xeon).", "r²SCAN+rVV10 single point (237 atoms): 4,111 s on 60 vCPUs (Intel Xeon).", "r²SCAN+rVV10 single point, 3 runs (237 atoms): 313 to 404 s each on 32 vCPUs (AMD EPYC).", "rev-vdW-DF2 relaxation (237 atoms): 460 s on 16 vCPUs (AMD EPYC).", "rev-vdW-DF2 single point (237 atoms): 132 s on 32 vCPUs (AMD EPYC).", "vdW-DF2 relaxation (237 atoms): 900 s on 16 vCPUs (AMD EPYC).", "vdW-DF2 single point (237 atoms): 176 s on 32 vCPUs (AMD EPYC)."]}